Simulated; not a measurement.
{"formula": "Y2Ni2Ga", "space_group": "Cmmm", "property": "relaxed structure and formation energy", "method": {"name": "r²SCAN", "program": "dft", "known_error": "On alloys and other crystals with few anions or none in our tests, it missed measured formation enthalpies by 0.05 eV per atom and volumes by 1.5% on average. Its competing phases and elements may have used any of our builds. Put on one zero, their energies agreed within 0.13 meV per atom in nine of ten, but about one magnetic run in fifty ended in another state."}, "notes": ["A learned potential took the relaxation's first steps, and DFT finished it. No distortion of lower symmetry was looked for, except any that an order of spins or orbitals brings, so the crystal may be unstable against one.", "The hull is built from a list of measured and predicted phases of these elements, in the same method. Most of those were relaxed by a learned potential and then loosely by DFT, which in a few left the potential's cell as it was.", "In our tests the cohesive energies of 22 transition metals missed by 0.4 eV per atom on average, and a compound carries its elements' errors in proportion.", "The states at the Fermi level are averaged over about 0.1 eV.", "The formation energy is relative to hcp Y (ferromagnetic in r²SCAN, unlike the real metal; the moments lower that metal by about 40 meV per Y atom), ferromagnetic fcc Ni and α-Ga."], "values": {"formation_energy_eV_per_atom": -0.529, "energy_above_hull_meV_per_atom": 25, "cohesive_energy_eV_per_atom": 4.61, "band_gap_eV": 0.0, "states_at_fermi_level_per_eV_per_atom": 0.54, "unenhanced_sommerfeld_coefficient_mJ_per_K2_per_mol_of_atoms": 1.27, "density_g_per_cm3": 6.4, "volume_Å3_per_atom": 18.93, "magnetic_order": "none", "dimensions_of_bonding": 3, "is_polar": false, "nearest_neighbours_Å": {"Ni–Ni": 2.4, "Ni–Ga": 2.65, "Y–Ni": 2.8}, "neighbours": {"Y": "6 Ni (4 at 2.80 and 2 at 2.97 Å), 4 Ga at 3.18 Å and 7 Y at 3.51 to 3.82 Å", "Ni": "2 Ni at 2.40 Å (106° apart), 1 Ga at 2.65 Å and 6 Y (4 at 2.80 and 2 at 2.97 Å)", "Ga": "2 Ni at 2.65 Å (180° apart) and 8 Y at 3.18 Å"}, "shortest_distances_of_other_pairs_Å": {"Ga–Ga": 3.68}, "lowest_mixture_of_other_formulas": [{"formula": "YNiGa", "space_group": "Pnma", "share_of_atoms": 0.6, "formation_energy_eV_per_atom": -0.658, "structure_is_from": "the Materials Project"}, {"formula": "YNi", "space_group": "Pnma", "share_of_atoms": 0.4, "formation_energy_eV_per_atom": -0.374, "structure_is_from": "the Materials Project"}], "energy_above_that_mixture_meV_per_atom": 16}, "structure": {"cell": {"a": 3.82, "b": 13.486, "c": 3.675}, "sites": [["Y", "4i", 0, 0.1303, 0], ["Ni", "4j", 0, 0.3038, 0.5], ["Ga", "2c", 0.5, 0, 0.5]], "relaxed_in": "r²SCAN", "before_relaxation": {"source": "a calculated one from the Alexandria database", "space_group": "Cmmm", "cell": {"a": 3.876, "b": 13.636, "c": 3.657}, "sites": [["Y", "4i", 0, 0.1311, 0], ["Ni", "4j", 0, 0.3048, 0.5], ["Ga", "2c", 0.5, 0, 0.5]]}}, "notes_on_the_results": {"notes": ["The crystal lies 25 meV per atom above another structure of this formula, one from the Materials Project in space group Immm. That structure has a formation energy of −0.554 eV per atom and 18.4 Å³ per atom, and is listed with 5 atoms in its primitive cell. On its own mesh of k-points, that structure's gap is zero in r²SCAN. The Materials Project or the COD lists a sample in that space group.", "The relaxed crystal is itself among the listed phases, one built by analogy with a form of Y₂Ni₂In.", "No lower state came from starting with parallel or opposed spins."]}, "run_times": {"relaxation_and_ground_state": ["The learned potential PET-OMat, first guess at the structure, which DFT may not use (5 atoms): 8 s on 4 vCPUs (Intel Xeon).", "r²SCAN single point, 11 runs: from 5 s (5 atoms, 336 k-points, light settings) to 32 s (10 atoms, 168 k-points, spin-polarised, light settings) on 4 vCPUs (AMD EPYC), summing to 3.0 min.", "r²SCAN single point (10 atoms, 168 k-points, spin-polarised, light settings): 9 s on 16 vCPUs (AMD EPYC).", "r²SCAN relaxation (5 atoms, 400 k-points, 7 steps): 20 s on 4 vCPUs (AMD EPYC).", "r²SCAN relaxation (5 atoms, 896 k-points, 4 steps): 9 s on 16 vCPUs (AMD EPYC).", "r²SCAN single point with band energies (5 atoms, 480 k-points, bands at 364 k-points): 22 s on 4 vCPUs (AMD EPYC).", "Together these used 20 vCPU-minutes."]}}